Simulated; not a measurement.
{"formula": "Zn2BeO3", "space_group": "Imm2", "property": "spin–orbit splittings at the band edges", "method": {"name": "r²SCAN with spin–orbit coupling", "program": "dft", "known_error": "In our tests on 11 semiconductors with no atom heavier than tellurium, r²SCAN's split-off energies were typically 5% under the measured ones (in Carrier and Wei, arXiv:cond-mat/0403409), while its gaps are usually too narrow, and its spin splittings have had only one test against measurement (Sakano et al., arXiv:1205.3005)."}, "notes": ["The bands, and so the gap, were made self-consistent with spin–orbit coupling, with no atom moved.", "The remaining notes are on the crystal's structure and ground state.", "The gap of an oxide of Zn, Cd, In or tetravalent Sn in r²SCAN is often half the real one."], "values": {"r²SCAN_gap_without_the_coupling_eV": 2.32, "r²SCAN_gap_with_the_coupling_eV": 2.32, "valence_top_at": "Γ", "conduction_bottom_at": "Γ", "valence_spin_splitting_meV": 0, "valence_spin_splitting_coefficient_α_eV_Å": "under 0.05", "conduction_spin_splitting_meV": 0, "conduction_spin_splitting_coefficient_α_eV_Å": "under 0.05"}, "structure": {"cell": {"a": 2.985, "b": 9.104, "c": 4.371}, "sites": [["Zn", "4d", 0, 0.3382, 0], ["Be", "2a", 0, 0, 0.0028], ["O", "2b", 0, 0.5, 0.298], ["O", "4d", 0, 0.1483, 0.2114]], "relaxed_in": "r²SCAN", "starting_structure": "a calculated one from the Alexandria database"}, "ground_state": {"method": "r²SCAN", "program": "dft", "energy_above_hull_meV_per_atom": 64, "magnetic_order": "none"}, "notes_on_the_results": {"notes": ["Without the coupling, neither edge is a threefold level that lies clear of the other bands, so no split-off energy is given.", "Spins at the valence edge: the band's two branches lie within 1 meV of each other. Near Γ they have no splitting that is linear in k, or one with a coefficient under 0.05 eV Å.", "Spins at the conduction edge: the band's two branches lie within 1 meV of each other. Near Γ they have no splitting that is linear in k, or one with a coefficient under 0.05 eV Å."]}, "run_times": {"this_property": ["r²SCAN+SOC single point with band energies (6 atoms, 144 k-points, with a search for the band edges over many further k-points): 7 s on 16 vCPUs (AMD EPYC)."]}}